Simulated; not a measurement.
{"fragment": "SiH3SiH2", "formula": "Si2H5", "covered_by": "(Cp)*, 3 in the cell, or 1.9 a nm²", "abbreviations": {"Cp": "cyclopentadienyl, C5H5"}, "face": "NiSi(111)", "about": "Part of a network of reactions for the thermal atomic layer deposition of NiSi on itself. The slab was cut from the crystal at rev-vdW-DF2's lattice (a = 5.156, b = 3.364, c = 5.600 Å), and is 8.2 Å thick, with its lowest 57% of atoms held and Ni and Si outermost. In rev-vdW-DF2 it had the lowest surface energy, by only 1 to 3%, of 39 endings of 9 low-index faces that aren't polar, each in its smallest cell, at chemical potentials midway between those of the film's equilibria with its two neighbouring solids. In rev-vdW-DF2's tests of this slab with Cl, CO and an adatom, a finer k-mesh than the energies' moved an energy of adsorption by up to 0.01 eV (0.8%), a wider cell (where the site was the same) by 0.009 eV (0.7%), and more held layers by 0.03 eV (2.3%), where the percentages are of those energies' mean size.", "method": "Plane-wave PAW DFT in our DFT code. rev-vdW-DF2 made the structures and vibrations, from starts that learned potentials proposed, and r²SCAN+rVV10, optB88-vdW and RPBE are single points on those structures. optB88-vdW is close kin to rev-vdW-DF2, so their agreement shows little. RPBE has no dispersion, so it binds large fragments too weakly, to the slab and to each other. A star marks what is adsorbed. Energies are electronic, with no zero-point energy unless they say so. PET-MAD ran with D3 dispersion. The slab is Ni56Si64, with its lowest 68 atoms held, in a cell of 1.54 nm² by 27.5 Å, with a dipole correction. Its k-mesh is 2×2 shifted for structures and 3×3 shifted for energies, which are extrapolated from a Gaussian smearing of 0.2 eV. Each energy had a search for lower electronic states. rev-vdW-DF2's also tested for a magnet, and the other methods have spin only where it found one. In a bond or a structure the slab's atoms are marked (s) and the layer's (l), and z is from the slab's highest atom under the layer alone. Atoms count as bonded within 1.22 times the sum of their covalent radii plus 0.1 Å, and hollows of different stacking aren't told apart. Wavenumbers are with the slab held still, so by the reduced mass the stretch of a bond to one of its atoms is too low, by up to about half where that atom is much the lighter. The layer is held still too, so the stretch of a heavy atom's bond to one of its light atoms can be several times too low. The layer's copies are spectators, and whatever the equation names is added to them. Every structure has that same count, which stay whole on the slab but are arranged anew, and its energy is taken against the layer alone, as its own search arranged it, which needn't be the lowest way. What is added can squeeze the spectators into the rest of a small cell, which can cost more than on a wide face at this coverage. Only a metal atom that is added, bare or in a complex, may bond to spectators, and not if one of its ligands is their like. Any other bond to one counts as another species, and so as another step. Whether such a layer would form, or last at a process's temperature, isn't tested here.", "the_layer_alone_in_rev-vdW-DF2": {"copies_by_their_bonds": {"C to 1 Si (×3)": 3}}, "known_errors": ["Against 9 binding energies of H, O and small molecules on Ru, Rh and Ir, derived from measurements, the mean absolute error was 0.33 eV (29% of the mean size) in rev-vdW-DF2, 0.49 (43%) in r²SCAN+rVV10, 0.33 (29%) in optB88-vdW and 0.29 (25%) in RPBE. In rev-vdW-DF2, all of them were too strong. RPBE's error is mostly that of NH₃ and two alkanes, which it binds too weakly or not at all. In rev-vdW-DF2, 7 differences between them of over 0.2 eV (0.61 on average) were 25% off, and 100% had the right sign. So rev-vdW-DF2 missed our pass mark (0.2 eV and 25%, with differences under 50% off and 85% right in sign). Trends between faces are barely tested. No measured case had a halogen, a precursor or a large ligand, or was on Mo or a compound.", "That check is of clean faces. Among spectators only two values were checked, water's binding among O on Ru and CO's barrier to burning among O on Rh (with 0.44 of a layer, against the measured 0.5), and the mean absolute error was 0.18 eV (20% of the mean size) in rev-vdW-DF2, 0.33 (37%) in r²SCAN+rVV10, 0.18 (21%) in optB88-vdW and 0.27 (30%) in RPBE. These are too few for a pass.", "A lower arrangement may exist. A fragment that is no step's reactant has seldom had such a start.", "Of 161 random states and tops on covered faces, a search twice as long from another seed found one lower by over 0.1 eV for 29 (18%), by 1.12 eV at most, and only a higher one for 25. It found one for 1 of the 2 that had none.", "In 14 random cases with no spin in the narrower cells, VASP's r²SCAN+rVV10 gave the saddles' heights over their two ends within 0.008 eV of this program's on average (1.0% of their mean size), and 0.04 eV at worst."], "search": "The learned potential PET-MAD relaxed 120 starts, and then 64 changes to the lowest. Some were set aside, as it bonded to a spectator (9 starts); a spectator broke up (1 start). Another learned potential relaxed the lowest again. DFT relaxed 4 of the proposed structures.", "reaction": "2 SiH4(g) → SiH3SiH2* + 1.5 H2(g)", "its_energy_eV": {"covered": {"rev-vdW-DF2": -1.06, "r²SCAN+rVV10": -1.11, "optB88-vdW": -1.16, "RPBE": -0.38, "range": "0.78 eV, 84% of their mean size (0.10 eV without RPBE)", "signs": "agree"}, "clean": {"rev-vdW-DF2": -0.99, "r²SCAN+rVV10": -1.07, "optB88-vdW": -1.01, "RPBE": -0.38}}, "rise_from_the_clean_face_eV": {"rev-vdW-DF2": -0.07, "r²SCAN+rVV10": -0.04, "optB88-vdW": -0.15, "RPBE": 0.0, "range": "0.15 eV, of values near zero (0.11 eV without RPBE)", "signs": "too near zero to tell"}, "in_rev-vdW-DF2": {"bonded": "Si to 1 Si", "bonded_on_the_clean_face": "Si to 1 Si", "bonds_to_the_slab_Å": {"Si1–Si(s)": [2.36]}, "own_bonds_Å": {"Si1–H2": 1.51, "Si1–H3": 1.5, "Si1–Si4": 2.35, "Si4–H5": 1.5, "Si4–H6": 1.5, "Si4–H7": 1.5}, "bader_charge_e": -0.1, "bader_charges_e": {"Si1": 1.28, "H2": -0.64, "H3": -0.65, "Si4": 1.86, "H5": -0.65, "H6": -0.65, "H7": -0.65}, "work_function_eV": {"the_layer_alone": 3.72, "with_it": 4.01}, "wavenumbers_cm-1": "57 64 95 109 134 267 346 418 473 482 638 649 845 885 912 918 2079 2103 2129 2135 2143", "to_the_nearest_spectators_Å": ["H2–H(l) 2.33", "H7–H(l) 2.46", "Si4–H(l) 3.21"], "structure_Å": "Si1 0.00 0.00 2.33; H2 0.47 1.34 2.84; H3 -1.46 -0.10 2.66; Si4 1.14 -1.66 3.54; H5 0.74 -1.71 4.98; H6 2.62 -1.43 3.49; H7 0.89 -3.01 2.94; Si(s) 0.44 -0.31 0.04; H(l) 2.06 2.82 2.01; H(l) -0.76 -4.74 2.38; H(l) 3.36 -3.49 2.10"}, "notes": ["Some of the clean face's values are from a cell of another width."], "run_times": ["a search for a fragment's layers with the learned potential PET-MAD (200 atoms): 3,803 s on 16 vCPUs (AMD EPYC).", "anneals by molecular dynamics, and relaxations with a learned potential, and not DFT (150 atoms): 98 s on one shared H100.", "relaxations with a learned potential, and not DFT, 2 runs (150 to 157 atoms): 2 s each on one shared H100.", "rev-vdW-DF2 relaxation of a slab in our DFT code, 8 runs (150 to 157 atoms): 101 to 716 s each on 16 vCPUs (AMD EPYC, Intel Xeon).", "rev-vdW-DF2 single point on a slab in our DFT code, with a search for lower electronic states, 3 runs (150 to 157 atoms): 179 to 785 s each on 16 vCPUs (AMD EPYC, Intel Xeon).", "a search for a fragment's poses with the learned potential PET-MAD (127 atoms): 267 s on 16 vCPUs (AMD EPYC).", "a search for a fragment's poses among spectators with the learned potential PET-MAD (157 atoms): 1,033 s on 16 vCPUs (Intel Xeon).", "r²SCAN+rVV10 single point on a slab in our DFT code, with a search for lower electronic states, 2 runs (150 to 157 atoms): 283 to 307 s each on 16 vCPUs (AMD EPYC).", "optB88-vdW single point on a slab in our DFT code, with a search for lower electronic states, 2 runs (150 to 157 atoms): 88 to 119 s each on 16 vCPUs (AMD EPYC).", "RPBE single point on a slab in our DFT code, with a search for lower electronic states, 2 runs (150 to 157 atoms): 64 to 68 s each on 16 vCPUs (AMD EPYC).", "rev-vdW-DF2 force constants of an adsorbate by finite differences in our DFT code, 2 runs (157 atoms): 1,219 to 1,364 s each on 16 vCPUs (Intel Xeon)."]}